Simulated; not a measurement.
{"formula": "MgAm2(BO3)2", "space_group": "C2/m", "property": "relaxed structure and formation energy", "method": {"name": "r²SCAN", "program": "dft", "known_error": "On compounds of Pa to Cm in our tests, with or without rVV10, it missed over 50 measured formation enthalpies by 0.07 to 0.08 eV per atom and 147 volumes by 2.2% on average."}, "notes": ["DFT took every step of the relaxation. No distortion of lower symmetry was looked for, except any that an order of spins or orbitals brings, so the crystal may be unstable against one.", "The values with spin–orbit coupling rest on a further run, with no atom moved and the spins started along c. All the others leave it out. With Pa to Cm we haven't tested the coupling's effect on the formation energy against measurement, and it can differ much between functionals and between programs.", "The hull is built from a list of measured and predicted phases of these elements, in the same method. Most of those were relaxed by a learned potential and then loosely by DFT, which in a few left the potential's cell as it was.", "In our tests the cohesive energies of Th to Cm missed by up to 1 eV per atom.", "The density takes Am's mass number as 243.", "A label such as O1 counts that element's sites, in the structure's order.", "Nearly all the compounds of Am from which the hull is built are copies of like elements' compounds, so a missing competing phase is likelier than usual.", "A partly filled 5f shell has several states in r²SCAN, and a calculation can end in one that is up to 0.1 eV per atom above the lowest, with another gap and another ranking of the magnetic orders. In our tests against measurement, r²SCAN bound trivalent americium too weakly, by about 0.8 eV for each Am atom, and tetravalent by 0.4. So it can make americium divalent where it really isn't.", "The moments on americium are the spins alone, without the orbital moment. In trivalent americium, the usual kind, the orbital moment cancels the spin, so americium may really have no moment.", "Americium has no stable isotope, so this crystal is radioactive.", "Its two gaps alone don't show whether spin–orbit coupling has inverted the bands.", "With spin–orbit coupling a gap in r²SCAN is usually too narrow, unless the bands are inverted, so it needn't be nearer the real one than the gap without.", "r²SCAN can choose the wrong magnetic order, or give one to a crystal that really has none."], "structure": {"cell": {"a": 9.114, "b": 5.153, "c": 6.125, "beta": 118.88}, "sites": [["Mg", "2a", 0, 0, 0], ["Am", "4i", 0.208, 0, 0.6738], ["B", "4i", 0.4342, 0, 0.2287], ["O", "4i", 0.267, 0, 0.1612], ["O", "8j", 0.0214, 0.269, 0.2642]], "relaxed_in": "r²SCAN", "before_relaxation": {"source": "a guess, made by putting other elements into another crystal's structure, with its cell estimated from like compounds, by learned potentials and a fit to DFT's volumes", "space_group": "C2/m", "cell": {"a": 9.036, "b": 5.129, "c": 6.124, "beta": 118.76}, "sites": [["Mg", "2a", 0, 0, 0], ["Am", "4i", 0.2076, 0, 0.6811], ["B", "4i", 0.4379, 0, 0.2334], ["O", "4i", 0.2674, 0, 0.1556], ["O", "8j", 0.0259, 0.2676, 0.2709]]}}, "values": {"formation_energy_eV_per_atom": -2.861, "energy_above_hull_meV_per_atom": 31, "cohesive_energy_eV_per_atom": 6.11, "band_gap_eV": 0.49, "gap_is_direct": true, "least_direct_gap_eV": 0.49, "density_g_per_cm3": 8.28, "volume_Å3_per_atom": 11.45, "magnetic_order": "ferromagnetic", "kind_of_order_is_decided_in_this_method": true, "net_moment_μB_per_formula_unit": 14.0, "formation_energy_with_spin_orbit_eV_per_atom": -2.825, "band_gap_with_spin_orbit_eV": 0.09, "dimensions_of_bonding": 3, "is_polar": false, "nearest_neighbours_Å": {"B–O": 1.37, "Mg–O": 2.07, "Am–O": 2.6}, "neighbours": {"Mg": "6 O (4 at 2.07 and 2 at 2.14 Å) [MgO₆ octahedron, angles 84 to 96°]", "Am": "9 O at 2.60 to 2.77 Å, 4 B (1 at 3.01, 1 at 3.02 and 2 at 3.07 Å) and 1 Am at 3.33 Å", "B": "3 O (1 at 1.37 and 2 at 1.39 Å) and 4 Am (1 at 3.01, 1 at 3.02 and 2 at 3.07 Å)", "O1": "1 B at 1.37 Å, 1 Mg at 2.14 Å and 3 Am (2 at 2.74 and 1 at 2.77 Å)", "O2": "1 B at 1.39 Å, 1 Mg at 2.07 Å and 3 Am (1 at 2.60, 1 at 2.64 and 1 at 2.68 Å)"}, "shortest_distances_of_other_pairs_Å": {"Mg–Am": 3.35}, "lowest_mixture_of_other_formulas": [{"formula": "AmBO3", "space_group": "Cmcm", "share_of_atoms": 0.649, "formation_energy_eV_per_atom": -3.038, "structure_is_by_analogy": true}, {"formula": "MgO", "space_group": "Fm-3m", "share_of_atoms": 0.182, "formation_energy_eV_per_atom": -2.973, "structure_is_from": "the Materials Project"}, {"formula": "Am2O3", "space_group": "Ia-3", "share_of_atoms": 0.108, "formation_energy_eV_per_atom": -3.215}, {"formula": "AmB6", "space_group": "Pm-3m", "share_of_atoms": 0.061, "formation_energy_eV_per_atom": -0.5, "structure_is_by_analogy": true}], "energy_above_that_mixture_meV_per_atom": 31}, "notes_on_the_results": {"notes": ["Through its 6 O, Mg shares faces with 2 Am, edges with 6 Am, and corners with 6 B. Through its 9 O, Am shares faces with 1 Mg and 1 Am, edges with 3 Mg, 4 Am and 3 B, and corners with 6 Am and 3 B. Through its 3 O, B shares edges with 3 Am, and corners with 3 Mg and 3 Am.", "The formation energy is relative to hcp Mg, distorted double hcp Am (antiferromagnetic in r²SCAN, unlike the real metal), α-rhombohedral B and O₂ molecules.", "Another structure of this formula, one built by analogy with a form of Ba₂MgB₂O₆, in space group R-3m, lies 9 meV per atom above the crystal.", "The relaxed crystal is itself among the listed phases, one built by analogy with a form of Sr₂MgB₂O₆.", "The band gap is direct, at Γ. Both edges of the gap belong to the majority spin. r²SCAN puts the filled 5f levels of americium too high and the empty ones too low, so the real gap may be much wider than r²SCAN's, as it was by 1.5 to 2 eV in our tests of three dioxides."]}, "run_times": {"relaxation_and_ground_state": ["r²SCAN single point, 6 runs (11 atoms, spin-polarised): from 21 s to 51 s (both of those: 100 k-points, light settings) on 4 vCPUs (Intel Xeon), summing to 3.5 min.", "r²SCAN single point, 14 runs (spin-polarised): from 5 s (22 atoms, 50 k-points, light settings) to 34 s (44 atoms, 32 k-points, light settings) on 16 vCPUs, summing to 4.5 min.", "r²SCAN relaxation (11 atoms, 144 k-points, spin-polarised, 10 steps): 96 s on 16 vCPUs (Intel Xeon).", "r²SCAN single point with band energies, 2 runs (11 atoms, 294 k-points, spin-polarised): 20 s (bands at 5 k-points) and 38 s (bands at 283 k-points) on 16 vCPUs (Intel Xeon).", "r²SCAN single point with band energies (11 atoms, 100 k-points, bands at 14 k-points, spin-polarised): 41 s on 4 vCPUs (Intel Xeon).", "r²SCAN+SOC single point with band energies, 2 runs (11 atoms, 100 k-points): 73 s (bands at 14 k-points) and 2.5 min (with a search for the band edges over many further k-points) on 16 vCPUs (Intel Xeon).", "Together these used 3.1 vCPU-hours."]}}